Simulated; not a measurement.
{"formula": "K6MgO4", "space_group": "P6_3mc", "property": "surface energy and band edges", "of": {"face": "(2 1 -3 0)", "termination": "K, with K (out of KMgO) at 0.28 Å, K at 0.40 Å, half a plane of O at 0.63 Å, half a plane of O at 1.19 Å, 2 K at 1.56 Å, half a plane of O at 1.73 Å, MgO (out of KMgO) at 2.09 Å and K at 2.45 Å beneath it as cut"}, "method": {"name": "r²SCAN on a slab, with HSE06 for the band edges that are marked so", "program": "dft", "known_error": "In our tests on ten faces, ionisation energies were on average 0.4 eV off in HSE06 and 0.8 in r²SCAN, and up to 1.1 and 1.7 too low (MgO), and seven faces' affinities 0.3 and 0.4 eV off on average, and up to 0.9 and 1.2; the surface energy is untested."}, "notes": ["The band edges are the crystal's own, and leave out the face's states in the gap.", "The cut isn't flat, but goes round some atoms.", "The cut breaks 20.4 K–O (2.74 to 3.24 Å) bonds per nm², for the two new faces together.", "The slab is bare and stoichiometric. A learned potential (PET-OMat) chose its cut and starting positions, from which r²SCAN relaxed it, with its middle held. A reconstruction may have been missed.", "The remaining notes are on the crystal's structure and ground state.", "The gap in r²SCAN is typically 20 to 30% too narrow, by our tests."], "caution": "Some of these results are doubtful; see the notes after them.", "values": {"surface_energy_J_per_m2": 0.35, "ionisation_energy_eV": 1.68, "electron_affinity_eV": -0.56, "ionisation_energy_hse06_eV": 2.22, "electron_affinity_hse06_eV": -0.92, "gap_at_face_eV": 0.96, "empty_surface_states_below_conduction_bottom_eV": 1.28, "tensile_surface_stress_averaged_over_directions_N_per_m": 0.2, "outer_atoms_move_out_from_slab_middle_A": {"K": -0.1}}, "structure": {"cell": {"a": 8.451, "c": 6.571}, "sites": [["K", "6c", 0.1444, 0.8556, 0], ["K", "6c", 0.4645, 0.5355, 0.322], ["Mg", "2b", "1/3", "2/3", 0.717], ["O", "2b", "1/3", "2/3", 0.0219], ["O", "6c", 0.2016, 0.7984, 0.6172]], "relaxed_in": "r²SCAN", "starting_structure": "a calculated one from the Materials Project", "slab": {"atoms": 132, "thickness_A": 16.6, "surface_cell": {"a": 6.57, "b": 22.36, "gamma": 90.0}}}, "ground_state": {"method": "r²SCAN", "program": "dft", "energy_above_hull_meV_per_atom": 0, "magnetic_order": "none"}, "notes_on_the_results": {"notes": ["The ionisation energy lies outside the usual range, so it may be wrong.", "The lowest of the face's empty states lies only 0.72 eV under the vacuum level, and so may reach well outside the face."]}, "run_times": {"this_property": ["The learned potential PET-OMat, first guess at the structure, which DFT may not use (22 atoms): 8 s on 4 vCPUs (AMD EPYC).", "The learned potential PET-OMat, screening and relaxations of candidate slabs, 3 runs (at most 128 atoms): from 86 s (1 face) to 5.7 min (12 faces) on 16 vCPUs (AMD EPYC), summing to 9.2 min.", "r²SCAN relaxation in a fixed cell, 6 runs (cell with vacuum): from 46 s (66 atoms, 6 k-points, 3 steps) to 2.5 min (132 atoms, 3 k-points, 5 steps) on 16 vCPUs (Intel Xeon), summing to 8.1 min.", "r²SCAN single point, 7 runs (cell with vacuum): from 30 s (88 atoms, 3 k-points) to 3.8 min (132 atoms, 10 k-points) on 16 vCPUs (Intel Xeon), summing to 11 min.", "r²SCAN single point, 7 runs: from 36 s (22 atoms, 48 k-points) to 2.1 min (22 atoms, 130 k-points) on 4 vCPUs (Intel Xeon), summing to 9.2 min.", "r²SCAN single point with band energies, 3 runs (cell with vacuum): from 1.7 min (66 atoms, 20 k-points, bands at 16 k-points) to 6.9 min (132 atoms, 10 k-points, bands at 10 k-points) on 16 vCPUs (Intel Xeon), summing to 13 min.", "r²SCAN single point with band energies (22 atoms, 36 k-points, bands at 1 k-point): 35 s on 4 vCPUs (Intel Xeon).", "HSE06 single point, 4 runs: from 43 s (22 atoms, 36 k-points) to 4.2 min (88 atoms, 3 k-points, cell with vacuum) on 16 vCPUs (Intel Xeon), summing to 7.6 min.", "Together these used 14 vCPU-hours.", "These runs were for 3 cuts of its faces together."]}}